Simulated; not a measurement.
{"formula": "CuInO2", "space_group": "R-3m", "property": "relaxed structure and ground state", "method": {"name": "revPBE", "program": "dft", "in_general": "The crystal is relaxed with density functional theory in a plane-wave PAW code, using revPBE, a GGA functional, with spin. DFT starts from a learned potential's guess (PET-MAD or PET-OMat) where that lies near the starting structure, and from the starting structure too where the guess goes far. A few collinear magnetic orders are tried wherever a moment survives, and the relaxation keeps the starting symmetry unless such an order lowers it. All this is at 0 K, for perfectly ordered crystals, without zero-point energy, spin–orbit coupling, a Hubbard U or long-range dispersion forces."}, "structure": {"cell": {"a": 3.385, "c": 17.591}, "sites": [["Cu", "3a", 0, 0, 0], ["In", "3b", 0, 0, 0.5], ["O", "6c", 0, 0, 0.1058]], "relaxed_in": "revPBE", "starting_structure": "a measured one from the Crystallography Open Database", "before_relaxation": {"space_group": "R-3m", "cell": {"a": 3.292, "c": 17.388}, "sites": [["Cu", "3a", 0, 0, 0], ["In", "3b", 0, 0, 0.5], ["O", "6c", 0, 0, 0.1061]]}}, "values": {"volume_Å3_per_atom": 14.55, "density_g_per_cm3": 6.0, "formation_energy_eV_per_atom": -1.008, "band_gap_eV": 0.19, "least_direct_gap_eV": 0.54, "magnetic_order": "none"}, "measured": ["Measured at an unlisted temperature: a = 3.292 Å and c = 17.388 Å (Shimode et al., Journal of Solid State Chemistry 151, 16, 2000; COD 1521924). The relaxed volume is 7.0% larger. In the measured cell, the relaxed fractional coordinates put every atom within 0.01 Å of its measured place."], "notes_on_the_results": {"notes": ["Relaxed CuInO₂: space group R-3m, 4 atoms in the primitive cell, 14.55 Å³ per atom, 6.00 g/cm³", "Neighbours: Cu has 2 O at 1.86 Å (180° apart). In has 6 O at 2.23 Å [InO₆ octahedron, angles 81 to 99°]. O has 1 Cu at 1.86 Å and 3 In at 2.23 Å. The shortest Cu–Cu distance is 3.39 Å, In–In 3.39 Å and Cu–In 3.52 Å.", "Formation energy: −1.008 eV per atom, from fcc Cu (space group Fm-3m), tetragonal In (space group I4/mmm) and O₂ molecules.", "Magnetism: no moments. No lower state came from starting with parallel or opposed spins.", "Band gap (revPBE): 0.19 eV, indirect, from a point near k = (0.31, 0.31, 1.5) to Γ. The least direct gap is 0.54 eV, at Γ. Here k is in the reciprocal axes of the conventional cell."]}, "run_times": {"this_calculation": ["revPBE single point, 5 runs: from 2 s (4 atoms, 256 k-points, light settings) to 7 s (8 atoms, 128 k-points, spin-polarised, light settings) on 4 vCPUs, summing to 19 s.", "revPBE relaxation (4 atoms, 432 k-points, 8 steps): 16 s on 4 vCPUs (Intel Xeon).", "revPBE single point with band energies, 2 runs (4 atoms, 400 k-points): 2 s (bands at 27 k-points) and 5 s (bands at 214 k-points) on 4 vCPUs (Intel Xeon).", "Together these used 2.8 vCPU-minutes."]}}